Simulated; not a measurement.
{"formula": "CoMnFe(PO4)3", "space_group": "Pm", "property": "refractive index and optical absorption", "method": {"name": "r²SCAN+U by independent particles, moved to HSE06's gap, without excitons, local fields, phonons or spin–orbit coupling", "program": "dft", "known_error": "We have no test on magnets, and in our tests on 54 other crystals with direct gaps over 1.2 eV, it missed the refractive index measured below the gap by 3% on average."}, "notes": ["The onsets share the error of HSE06's gap. In our tests on 44 magnetic insulators of 3d metals, HSE06 missed the measured gap, mostly an edge of absorption, by 0.7 eV on average, and was usually too wide.", "Coordinates of k are in the reciprocal axes of the conventional cell.", "The remaining notes are on the crystal's structure and ground state.", "In our tests on oxides, the gap in r²SCAN with a U missed measured ones by 0.5 eV on average, and was about as often too wide as too narrow.", "r²SCAN+U can choose the wrong magnetic order, or give one to a crystal that really has none."], "caution": "Some of these results are doubtful; see the notes after them.", "values": {"refractive_index_at_long_wavelengths": 1.92, "electronic_permittivity": 3.67, "refractive_index_at_589_nm": 2.02, "refractive_index_at_589_nm_by_polarisation": {"along b": 1.94, "at 18° from c": 1.98, "at 18° from a": 2.14}, "birefringence_at_long_wavelengths": 0.154, "birefringence_at_589_nm": 0.204, "abbe_number": null, "onset_of_direct_absorption_at_1_per_μm_eV": 2.53, "onset_above_band_gap_eV": 0.22, "onset_of_direct_absorption_at_10_per_μm_eV": 3.04, "direct_absorption_at_589_nm_per_μm": 0, "efficiency_of_an_ideal_solar_cell_0.5_μm_thick_by_direct_absorption_percent": 9.9}, "structure": {"cell": {"a": 9.694, "b": 5.861, "c": 14.403, "beta": 90.25}, "sites": [["Co", "1a", 0.0017, 0, 0.0063], ["Co", "1a", 0.0028, 0, 0.673], ["Co", "1a", 0.0032, 0, 0.3412], ["Co", "1b", 0.0432, 0.5, 0.5071], ["Mn", "1a", 0.4921, 0, 0.7976], ["Mn", "1a", 0.4894, 0, 0.4656], ["Mn", "1b", 0.5573, 0.5, 0.632], ["Mn", "1b", 0.5566, 0.5, 0.3004], ["Fe", "1a", 0.5002, 0, 0.1381], ["Fe", "1b", 0.0452, 0.5, 0.1759], ["Fe", "1b", 0.0481, 0.5, 0.8424], ["Fe", "1b", 0.5531, 0.5, 0.9712], ["P", "1a", 0.1779, 0, 0.1924], ["P", "1a", 0.1784, 0, 0.5275], ["P", "1a", 0.1805, 0, 0.8583], ["P", "1a", 0.6795, 0, 0.6234], ["P", "1a", 0.6817, 0, 0.9562], ["P", "1a", 0.6805, 0, 0.2921], ["P", "1b", 0.367, 0.5, 0.4569], ["P", "1b", 0.3685, 0.5, 0.7883], ["P", "1b", 0.3706, 0.5, 0.1235], ["P", "1b", 0.8684, 0.5, 0.0291], ["P", "1b", 0.8659, 0.5, 0.3623], ["P", "1b", 0.8691, 0.5, 0.6941], ["O", "1a", 0.1517, 0, 0.0879], ["O", "1a", 0.1527, 0, 0.754], ["O", "1a", 0.151, 0, 0.4225], ["O", "1a", 0.3321, 0, 0.2101], ["O", "1a", 0.3346, 0, 0.5427], ["O", "1a", 0.3358, 0, 0.8752], ["O", "1a", 0.6518, 0, 0.3958], ["O", "1a", 0.6538, 0, 0.7278], ["O", "1a", 0.6578, 0, 0.0604], ["O", "1a", 0.8359, 0, 0.6085], ["O", "1a", 0.8354, 0, 0.2764], ["O", "1a", 0.8386, 0, 0.94], ["O", "1b", 0.2108, 0.5, 0.4417], ["O", "1b", 0.2141, 0.5, 0.7698], ["O", "1b", 0.2169, 0.5, 0.107], ["O", "1b", 0.3954, 0.5, 0.5611], ["O", "1b", 0.3946, 0.5, 0.8923], ["O", "1b", 0.3973, 0.5, 0.2283], ["O", "1b", 0.7099, 0.5, 0.3803], ["O", "1b", 0.7133, 0.5, 0.7091], ["O", "1b", 0.7149, 0.5, 0.0486], ["O", "1b", 0.8897, 0.5, 0.2587], ["O", "1b", 0.8942, 0.5, 0.9255], ["O", "1b", 0.8966, 0.5, 0.5897], ["O", "2c", 0.1052, 0.2044, 0.242], ["O", "2c", 0.1093, 0.2049, 0.5772], ["O", "2c", 0.1095, 0.2049, 0.9078], ["O", "2c", 0.4363, 0.2954, 0.4069], ["O", "2c", 0.4404, 0.2951, 0.7394], ["O", "2c", 0.4437, 0.2957, 0.0747], ["O", "2c", 0.6093, 0.2025, 0.241], ["O", "2c", 0.6103, 0.2045, 0.5734], ["O", "2c", 0.6122, 0.2068, 0.908], ["O", "2c", 0.9371, 0.295, 0.4124], ["O", "2c", 0.9389, 0.2958, 0.7444], ["O", "2c", 0.9416, 0.296, 0.079]], "relaxed_in": "r²SCAN+U (U = 2.3 eV on Co, 1.7 eV on Mn and 2.5 eV on Fe)", "starting_structure": "a calculated one from the Materials Project"}, "ground_state": {"method": "r²SCAN+U", "program": "dft", "energy_above_hull_meV_per_atom": 30, "magnetic_order": "ferrimagnetic", "kind_of_order_is_decided_in_this_method": false}, "notes_on_the_results": {"notes": ["Every transition is moved up by 1.32 eV, which makes the least direct gap 2.34 eV, as in HSE06. The band gap in HSE06 is 2.31 eV, and without phonons nothing is absorbed between the two.", "The transition across r²SCAN+U's least direct gap, at the zone-boundary point k = (0.5, 0, −0.5), is forbidden or nearly so: its Kane energy 2|p|²/m is under 0.01 eV. No transition at that point up to 3.0 eV higher has a mean Kane energy of 1 eV.", "Some polarisation reaches 1 per μm at 2.48 eV, and at 2.83 eV all of them do, a spread of 0.34 eV. The first polarisation lies at 35° from a and the last along b, 90° apart.", "Up to 9 eV, the mean ε₂, smoothed by 0.1 eV, has peaks of 1.9 at 3.8 eV, 2.5 at 4.5 eV and 2.1 at 6.0 eV.", "The mean index rises by 0.1345 from 656 to 486 nm, for an Abbe number of 7.6, which doesn't count, since the crystal absorbs at or near those wavelengths.", "Sunlight (AM1.5G) offers 8.9 mA/cm² above the band gap of 2.31 eV, of which a film 500 nm thick on a mirror, with no reflection at its front, absorbs 5.4. With only the radiative loss of a perfect absorber with that gap, a film's efficiency would be 9.9%. That is as uncertain as the absorption near the edge.", "The shift exceeds the gap that it corrects, so the strength of the absorption near the edge is uncertain. Where that absorption is strong, the index is uncertain too, even at long wavelengths. In a magnet one shift for all transitions is crude, and those within an ion's own shell, which colour many such crystals, are missing.", "The remaining notes are on the crystal's structure and ground state.", "In rougher runs, whose k-points may differ, another magnetic order lies only 3.8 meV per Co or Mn or Fe atom above the one that is given, and has a gap in r²SCAN+U that is about 0.5 eV narrower."]}, "run_times": {"this_property": ["HSE06 single point with band energies (72 atoms, 8 k-points, bands at 4 k-points, spin-polarised): 5.3 min on 32 vCPUs (Intel Xeon).", "r²SCAN+U single point with independent-particle optics (72 atoms, 48 k-points, 24-point k-mesh for the optics, 519 bands, k·p interpolation between the k-points, spin-polarised): 12 min on 16 vCPUs (Intel Xeon).", "r²SCAN+U single point with independent-particle optics (72 atoms, 48 k-points, 1 k-point for the optics, 148 empty bands, spin-polarised): 19 min on 16 vCPUs (Intel Xeon).", "Together these used 11 vCPU-hours."]}}